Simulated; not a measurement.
{"formula": "C20H12Br2N2", "space_group": "P-1", "property": "relaxed structure and formation energy", "method": {"name": "r²SCAN+rVV10", "program": "dft", "known_error": "On molecular and organic crystals with hydrogen in our tests, none with a Hubbard U, it put 14 formation energies 0.1 eV per atom below their measured enthalpies, and made volumes 5% too small, on average. Its competing phases and elements may have used any of our builds. Put on one zero, their energies agreed within 0.13 meV per atom in nine of ten, but about one magnetic run in fifty ended in another state."}, "notes": ["The hull is built from a list of measured and predicted phases of these elements, in the same method. Most of those were relaxed by a learned potential and then loosely by DFT, which in a few left the potential's cell as it was.", "The formation energy leaves out zero-point energy, which matters with so much hydrogen.", "The cohesive energy is relative to free atoms, and not to free molecules.", "An organic compound can lie far above the hull and still keep, since its bonds change only over high barriers.", "The groups are judged by their atoms' distances, and leave out bonds to metals.", "A label such as C1 counts that element's sites, in the structure's order.", "The formation energy is relative to graphite, H₂ molecules, N₂ molecules and solid Br₂.", "Our list of phases has no other structure of this formula, so none was compared.", "In a crystal of molecules, the gap in r²SCAN+rVV10 was typically 35 to 45% narrower than by G₀W₀ in our tests."], "values": {"formation_energy_eV_per_atom": 0.058, "energy_above_hull_meV_per_atom": 293, "cohesive_energy_eV_per_atom": 5.35, "band_gap_eV": 2.61, "gap_is_direct": false, "least_direct_gap_eV": 2.7, "density_g_per_cm3": 1.84, "volume_Å3_per_atom": 11.03, "magnetic_order": "none", "covalent_groups_of_non_metals_per_formula_unit": {"C20H12Br2N2": 1}, "dimensions_of_bonding": 0, "is_polar": false, "nearest_neighbours_Å": {"C–H": 1.08, "C–N": 1.32, "C–C": 1.37, "C–Br": 1.9}, "neighbours": {"C1, C2, C4, C5, C6, C7, C9, C10, C12, C13, C15 and C16": "1 H at 1.08 to 1.09 Å and 2 C at 1.37 to 1.41 Å (C–C–C 118 to 121°)", "C3 and C20": "2 C at 1.39 Å (122° apart) and 1 Br at 1.90 Å", "C8, C14, C17 and C19": "1 N at 1.32 to 1.35 Å and 2 C at 1.41 to 1.48 Å", "C11 and C18": "3 C at 1.40 to 1.48 Å", "H1, H2, H3, H4, H5, H6, H7, H8, H9, H10, H11 and H12": "1 C at 1.08 to 1.09 Å", "N1 and N2": "2 C at 1.32 to 1.35 Å (118 to 119° apart)", "Br1 and Br2": "1 C at 1.90 Å"}, "lowest_mixture_of_other_formulas": [{"formula": "C", "share_of_atoms": 0.528}, {"formula": "NH4Br", "space_group": "P-43m", "share_of_atoms": 0.333, "formation_energy_eV_per_atom": -0.6, "structure_is_from": "the Materials Project"}, {"formula": "CH4", "space_group": "I-43m", "share_of_atoms": 0.139, "formation_energy_eV_per_atom": -0.258, "structure_is_from": "the Materials Project"}], "energy_above_that_mixture_meV_per_atom": 293}, "structure": {"cell": {"a": 5.957, "b": 11.793, "c": 11.83, "alpha": 104.98, "beta": 90.37, "gamma": 98.18}, "sites": [["C", "2i", -0.0045, 0.3576, 0.1544], ["C", "2i", 0.0239, 0.5244, 0.8275], ["C", "2i", 0.0364, 0.2094, 0.5429], ["C", "2i", 0.0692, 0.3121, 0.5045], ["C", "2i", 0.0957, 0.6704, 0.5698], ["C", "2i", 0.1384, 0.564, 0.2443], ["C", "2i", 0.1541, 0.8757, 0.4927], ["C", "2i", 0.1798, 0.3247, 0.2073], ["C", "2i", 0.2414, 0.9665, 0.1863], ["C", "2i", 0.2666, 0.8483, 0.1399], ["C", "2i", 0.2885, 0.7553, 0.6089], ["C", "2i", 0.3172, 0.5344, 0.2987], ["C", "2i", 0.3145, 0.8582, 0.5697], ["C", "2i", 0.3416, 0.4142, 0.2813], ["C", "2i", 0.3442, 0.0888, 0.9022], ["C", "2i", 0.3704, 0.9713, 0.8529], ["C", "2i", 0.385, 0.1824, 0.2335], ["C", "2i", 0.422, 0.0573, 0.1912], ["C", "2i", 0.4654, 0.7284, 0.6821], ["C", "2i", 0.4746, 0.8224, 0.0962], ["H", "2i", 0.0776, 0.5892, 0.5978], ["H", "2i", 0.1265, 0.7116, 0.9014], ["H", "2i", 0.1202, 0.6564, 0.2575], ["H", "2i", 0.0802, 0.9887, 0.2204], ["H", "2i", 0.1647, 0.4985, 0.8684], ["H", "2i", 0.1262, 0.7782, 0.1373], ["H", "2i", 0.1785, 0.954, 0.4599], ["H", "2i", 0.2168, 0.3792, 0.5342], ["H", "2i", 0.1866, 0.1109, 0.9407], ["H", "2i", 0.228, 0.9021, 0.851], ["H", "2i", 0.4403, 0.6016, 0.3556], ["H", "2i", 0.4637, 0.9246, 0.5963], ["N", "2i", 0.2075, 0.2093, 0.1843], ["N", "2i", 0.4871, 0.6153, 0.6623], ["Br", "2i", 0.2471, 0.1882, 0.6545], ["Br", "2i", 0.4836, 0.3384, 0.9657]], "relaxed_in": "r²SCAN+rVV10", "before_relaxation": {"source": "a measured one from the Crystallography Open Database", "space_group": "P-1", "cell": {"a": 6.083, "b": 12.018, "c": 12.323, "alpha": 105.47, "beta": 91.89, "gamma": 97.47}, "sites": [["C", "2i", 0.0001, 0.3531, 0.1466], ["C", "2i", 0.0281, 0.5335, 0.8342], ["C", "2i", 0.0301, 0.2125, 0.5366], ["C", "2i", 0.0638, 0.3103, 0.4976], ["C", "2i", 0.0981, 0.6728, 0.5755], ["C", "2i", 0.1271, 0.5534, 0.2403], ["C", "2i", 0.1619, 0.8685, 0.4959], ["C", "2i", 0.1831, 0.3217, 0.201], ["C", "2i", 0.2588, 0.9691, 0.1922], ["C", "2i", 0.2873, 0.8531, 0.1504], ["C", "2i", 0.2918, 0.754, 0.6121], ["C", "2i", 0.3, 0.5263, 0.2948], ["C", "2i", 0.3189, 0.852, 0.5707], ["C", "2i", 0.3343, 0.4099, 0.2762], ["C", "2i", 0.3425, 0.0854, 0.8977], ["C", "2i", 0.3718, 0.9705, 0.8533], ["C", "2i", 0.3894, 0.1827, 0.23], ["C", "2i", 0.428, 0.0593, 0.1918], ["C", "2i", 0.4677, 0.7285, 0.6856], ["C", "2i", 0.487, 0.828, 0.1064], ["H", "2i", 0.0783, 0.6062, 0.601], ["H", "2i", 0.1007, 0.7046, 0.9025], ["H", "2i", 0.1096, 0.6314, 0.2521], ["H", "2i", 0.1245, 0.9871, 0.2211], ["H", "2i", 0.148, 0.513, 0.8695], ["H", "2i", 0.1745, 0.7935, 0.152], ["H", "2i", 0.1836, 0.933, 0.4674], ["H", "2i", 0.1927, 0.3638, 0.52], ["H", "2i", 0.2112, 0.1041, 0.9297], ["H", "2i", 0.2564, 0.9116, 0.8532], ["H", "2i", 0.3969, 0.5852, 0.3449], ["H", "2i", 0.4455, 0.9071, 0.594], ["N", "2i", 0.2143, 0.2079, 0.1771], ["N", "2i", 0.4951, 0.6176, 0.6656], ["Br", "2i", 0.2422, 0.1906, 0.6444], ["Br", "2i", 0.4703, 0.3313, 0.9525]]}}, "measured": ["Measured at an unlisted temperature: a = 6.083 Å, b = 12.018 Å, c = 12.323 Å, α = 105.47°, β = 91.89° and γ = 97.47° (Acta Crystallographica E, 2008; COD 2217094). The relaxed volume is 7.5% smaller. In the measured cell, the relaxed fractional coordinates put every atom but H within 0.18 Å of its measured place, and every H within 0.35 Å. A measured place of H is often rough, above all where it was found with X-rays, which hardly see H and put it too near the atom that it is bonded to."], "notes_on_the_results": {"notes": ["DFT reaches this structure both by itself and after a learned potential has taken the relaxation's first steps. No distortion of lower symmetry was looked for, except any that an order of spins or orbitals brings, so the crystal may be unstable against one.", "Its volume ends 8% smaller than in the measured structure from which it began. The calculation leaves out thermal and zero-point expansion.", "The strongest bonds, judged by their lengths, form separate C₂₀H₁₂N₂Br₂ groups, and the shortest contact between those is H–H at 2.26 Å. Between atoms other than H it is C–C at 3.11 Å.", "No moments survive from a start with parallel spins.", "The band gap is indirect, from Γ to the zone-boundary point k = (0.5, 0, 0). The least direct gap lies at Γ. Here k is in the reciprocal axes of the conventional cell."]}, "run_times": {"relaxation_and_ground_state": ["The learned potential PET-MAD, first guess at the structure, which DFT may not use (72 atoms): 33 s on 4 vCPUs (Intel Xeon).", "r²SCAN+rVV10 single point, 2 runs (72 atoms, spin-polarised): 35 s (12 k-points) and 43 s (16 k-points) on 16 vCPUs (Intel Xeon).", "r²SCAN+rVV10 relaxation, 4 runs (72 atoms): from 19 s (16 k-points, 2 steps) to 99 s (12 k-points, 12 steps) on 16 vCPUs (Intel Xeon), summing to 3.5 min.", "r²SCAN+rVV10 single point with band energies, 2 runs (72 atoms, 16 k-points): 35 s (bands at 30 k-points) and 76 s (bands at 86 k-points) on 16 vCPUs (Intel Xeon).", "Together these used 1.8 vCPU-hours."]}}